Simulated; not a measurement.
{"material": "amorphous SiO₂/largely crystalline HfO₂ with an oxide layer of 75% W and 25% Y", "family": "dipole layers between amorphous silica and largely crystalline hafnia", "design": {"dopant": "Y", "codopant": "W", "share": 75}, "added_cations_1e14_per_cm2": {"W": 5.44, "Y": 1.81}, "method": "Learned potentials made this structure. NEP89 quenched the two films, and PET-MAD relaxed them, and then, with every mass set to 25 u, melted the middle of the stack at 5000 K, held it at 3200 K for 4.5 ps, cooled it to 1400 K in 9 ps and then to 100 K, and relaxed it. r²SCAN at 500 eV (PAW, Γ point, dipole correction) then relaxed it for up to 12 steps, towards 0.12 eV/Å. Atoms tagged 0 stayed where the potentials put them, and those tagged 2 moved as one body. The undoped stacks' and crystalline oxides' values were calculated beforehand in the DFT code, with the same PAW files. A threshold shift is the vacuum step of a blank, which is the same stack with a layer of HfO₂, less this stack's.", "check_against_measurements": "This method missed its check: for six elements, differences between mean shifts were 0.32 V off, where 0.25 was allowed and predicting no change gives 0.44. That supports a large change's direction, and not its size. The other quantities are unchecked. No measured shift was compared for W. Measured with Y alone, in other stacks: −0.14 V for 0.1 nm of its oxide, and −0.22 V for 0.7 nm (Zheng et al., IEEE Transactions on Electron Devices, 2022).", "limits": "There is no silicon channel, gate metal or fixed charge, and the layer was put at the interface by hand. The potentials have no explicit long-range electrostatics. PET-MAD's energies favour large dipoles more than r²SCAN's do, so it probably exaggerates differences between layers. The slab's free faces can set its gap. The melt's height is fixed by an assumed volume for each oxide, which the added thickness mostly repeats.", "note": "This is one small glass. Its step scatters from glass to glass by 0.6 to 1.2 V, depending on the layer, so only the mean of many is a prediction. A state's shares are as the DFT code divides it among the atoms, and another division would give other shares.", "zero_of_the_shifts": "The blank only adds HfO₂ to HfO₂, which should shift nothing, yet its vacuum step lies 0.26 ± 0.05 V from that of the stack with no layer, for an unknown cause. So the zero of these shifts is unsure by about that much, and those from the blank were mostly more negative than the measured ones. This layer's mean shift is negative from the blank and positive from the stack with no layer, so the calculation doesn't show which way it moves a threshold.", "threshold_shift_of_all_cells_V": {"mean": -0.235, "standard_error": 0.076, "cells": 127, "mean_from_the_stack_with_no_layer": 0.027}, "r2SCAN": {"vacuum_step_hafnia_less_silica_eV": -1.788, "slab_gap_eV": 2.95, "highest_filled_state_shares": {"Si": 0.0, "O": 0.95, "Hf": 0.04, "Y": 0.0, "W": 0.01}, "lowest_empty_state_shares": {"Si": 0.01, "O": 0.39, "Hf": 0.03, "Y": 0.01, "W": 0.56}, "threshold_shift_V": 0.627, "largest_force_left_eV_per_angstrom": 0.242, "dopants": {"W": {"effective_coordination_number": 4.44, "oxygen_bond_angstrom": 1.831, "share_of_its_oxygens_on_Si": 0.14, "share_of_its_oxygens_on_Hf": 0.68}, "Y": {"effective_coordination_number": 5.46, "oxygen_bond_angstrom": 2.264, "share_of_its_oxygens_on_Si": 0.17, "share_of_its_oxygens_on_Hf": 0.67}}, "Si_O_Si_bridges": 45, "oxygens_on_one_Si": 6, "O_O_bonds": 0}, "structure_from_the_learned_potentials": {"cell_angstrom": [10.5, 10.5, 31.0], "elements": "Si Si O O Si O Si O Si Si O O O O O O Si O O Si O O Si O O O O O Si O O O O Si O O Si Si O O Si O Si Si O O Si Si O O O O O O Si O O O O O O O Si O O Si O Si Si O O Si O O O O O O Hf O Hf O O O Hf O O O O O O O Hf O O Hf O O O Hf O Hf Hf Hf Hf O Hf O Hf Hf O Hf O O O O O Hf O O Hf Hf O O Hf Hf O O O O O O O O O Hf Hf O O O Hf O Hf Hf Y O O O O O O W W W O O W O O W O Y O O O O O O O O O O W", "tags": "01010000111000011101111001001111111001100001110001010110001110011110111022211112211121111122122211112122122121122121211221212111121112221121111211111111111111111111111111111", "positions_angstrom": [[4.026, 0.804, 6.3], [7.954, 3.746, 12.206], [7.85, 9.579, 5.454], [7.604, 6.611, 10.1], [6.425, 9.243, 6.212], [7.815, 1.216, 8.668], [9.622, 6.257, 6.129], [5.628, 2.714, 8.948], [4.755, 7.969, 11.079], [2.604, 2.54, 10.833], [1.207, 3.108, 11.344], [0.784, 2.546, 5.609], [5.471, 4.987, 5.661], [0.204, 5.222, 5.429], [9.85, 6.064, 7.748], [5.288, 7.745, 9.539], [6.846, 2.014, 9.765], [1.666, 10.078, 9.782], [6.724, 6.075, 7.722], [6.27, 6.467, 9.206], [1.22, 5.627, 11.82], [3.692, 3.699, 10.526], [0.267, 4.38, 11.38], [9.876, 7.841, 5.782], [8.093, 5.905, 5.62], [5.851, 7.25, 12.043], [2.8, 4.302, 5.549], [1.184, 4.244, 7.622], [7.356, 6.726, 11.699], [6.039, 0.983, 10.692], [1.685, 6.168, 9.276], [2.362, 2.002, 9.336], [7.324, 3.064, 13.492], [4.671, 3.982, 9.258], [5.504, 5.208, 9.848], [3.598, 0.368, 7.834], [8.024, 10.09, 8.578], [1.805, 6.748, 10.798], [4.778, 9.498, 11.634], [4.524, 2.376, 6.144], [1.084, 0.961, 5.912], [5.212, 10.276, 5.828], [9.383, 9.387, 6.024], [8.503, 9.33, 11.565], [9.541, 4.056, 12.343], [2.959, 1.454, 11.958], [1.238, 4.073, 6.01], [2.177, 0.593, 8.622], [4.113, 4.438, 7.801], [9.99, 4.577, 16.464], [6.049, 7.687, 5.813], [3.281, 7.293, 11.184], [2.629, 0.649, 5.432], [8.068, 9.375, 10.004], [5.876, 0.144, 12.046], [6.734, 9.429, 7.814], [9.28, 9.691, 7.629], [1.032, 0.646, 7.5], [7.656, 3.038, 10.748], [10.179, 4.623, 9.88], [0.745, 7.952, 10.882], [10.432, 10.447, 5.331], [4.257, 4.004, 6.244], [5.417, 1.064, 13.291], [7.29, 5.255, 12.347], [0.931, 9.519, 11.122], [9.95, 10.061, 11.539], [0.467, 5.274, 8.642], [4.751, 1.465, 14.693], [8.488, 7.803, 12.153], [1.82, 9.772, 12.446], [6.55, 6.152, 6.127], [5.557, 9.74, 24.857], [8.022, 8.32, 23.514], [3.007, 9.863, 24.97], [4.347, 9.861, 20.343], [3.83, 3.112, 18.493], [0.371, 1.108, 23.05], [1.451, 6.296, 19.082], [0.03, 9.891, 25.013], [9.858, 1.317, 24.66], [4.816, 6.949, 20.771], [0.13, 8.057, 22.845], [10.278, 5.922, 20.243], [9.625, 4.654, 24.527], [4.991, 8.822, 17.564], [6.0, 4.428, 19.635], [8.264, 6.269, 21.782], [3.912, 2.893, 21.142], [0.156, 4.784, 22.827], [3.118, 6.521, 24.898], [8.046, 4.468, 23.343], [3.203, 8.203, 20.844], [0.622, 2.98, 24.807], [8.491, 6.346, 24.988], [6.778, 9.925, 23.287], [9.426, 9.9, 20.673], [8.705, 4.305, 19.195], [5.462, 4.971, 22.81], [0.991, 8.69, 16.28], [5.586, 1.264, 23.051], [4.605, 4.974, 20.907], [4.262, 8.203, 24.408], [1.951, 2.976, 23.281], [9.485, 7.773, 20.816], [2.774, 8.23, 22.994], [1.663, 9.926, 23.364], [7.785, 2.01, 17.989], [4.313, 1.017, 24.661], [4.878, 1.108, 21.105], [2.963, 7.659, 18.926], [9.684, 7.996, 24.565], [0.431, 6.406, 24.869], [5.477, 8.333, 22.793], [2.852, 4.768, 23.054], [1.362, 3.121, 21.267], [5.839, 1.707, 25.669], [5.74, 2.808, 17.988], [1.763, 9.782, 21.271], [8.709, 2.926, 25.369], [6.988, 6.295, 23.471], [9.216, 4.507, 21.312], [8.097, 0.836, 23.939], [2.192, 1.264, 19.541], [4.381, 4.904, 24.562], [7.303, 5.667, 18.604], [0.454, 8.211, 19.483], [6.799, 10.342, 21.268], [1.91, 6.742, 21.269], [3.538, 2.981, 24.732], [9.626, 1.696, 16.371], [7.87, 7.432, 19.637], [2.864, 4.966, 19.922], [5.61, 6.733, 24.845], [2.792, 1.112, 23.14], [1.745, 6.43, 23.3], [8.138, 1.07, 20.134], [8.55, 2.607, 21.321], [6.07, 4.259, 25.349], [7.592, 10.119, 18.547], [9.676, 3.09, 17.84], [10.28, 7.668, 15.01], [0.694, 10.242, 19.594], [6.899, 2.774, 24.429], [6.516, 4.476, 14.87], [9.974, 1.361, 19.079], [4.622, 0.889, 17.752], [0.505, 1.636, 13.486], [7.361, 10.092, 12.416], [2.108, 10.012, 17.707], [4.446, 10.454, 15.33], [4.147, 6.821, 17.022], [8.574, 0.32, 17.061], [2.346, 3.046, 19.684], [2.959, 5.602, 17.378], [0.621, 6.867, 17.222], [9.513, 6.273, 15.974], [3.048, 8.154, 16.176], [1.0, 3.737, 18.611], [1.958, 0.802, 13.55], [3.205, 1.942, 14.47], [6.149, 8.716, 19.54], [7.634, 10.302, 15.75], [6.117, 1.796, 19.793], [8.324, 5.745, 14.76], [5.543, 6.653, 18.24], [10.022, 9.662, 17.298], [4.965, 6.14, 15.613], [1.677, 10.182, 15.019], [5.481, 2.5, 15.711], [8.33, 6.826, 17.166], [6.758, 4.379, 17.089], [3.816, 10.043, 16.992]]}, "structure_after_r2SCAN": {"cell_angstrom": [10.5, 10.5, 31.0], "elements": "Si Si O O Si O Si O Si Si O O O O O O Si O O Si O O Si O O O O O Si O O O O Si O O Si Si O O Si O Si Si O O Si Si O O O O O O Si O O O O O O O Si O O Si O Si Si O O Si O O O O O O Hf O Hf O O O Hf O O O O O O O Hf O O Hf O O O Hf O Hf Hf Hf Hf O Hf O Hf Hf O Hf O O O O O Hf O O Hf Hf O O Hf Hf O O O O O O O O O Hf Hf O O O Hf O Hf Hf Y O O O O O O W W W O O W O O W O Y O O O O O O O O O O W", "tags": "01010000111000011101111001001111111001100001110001010110001110011110111022211112211121111122122211112122122121122121211221212111121112221121111211111111111111111111111111111", "positions_angstrom": [[4.026, 0.804, 6.3], [8.062, 3.704, 12.107], [7.85, 9.579, 5.454], [7.676, 6.503, 10.122], [6.425, 9.243, 6.212], [7.815, 1.216, 8.668], [9.622, 6.257, 6.129], [5.628, 2.714, 8.948], [4.857, 7.928, 11.087], [2.72, 2.497, 10.927], [1.304, 2.988, 11.467], [0.784, 2.546, 5.609], [5.471, 4.987, 5.661], [0.204, 5.222, 5.429], [9.85, 6.064, 7.748], [5.401, 7.736, 9.554], [6.866, 2.038, 9.749], [1.682, 9.978, 9.697], [6.724, 6.075, 7.722], [6.335, 6.431, 9.224], [1.351, 5.535, 11.784], [3.698, 3.716, 10.514], [0.394, 4.282, 11.372], [9.876, 7.841, 5.782], [8.093, 5.905, 5.62], [5.946, 7.184, 12.045], [2.8, 4.302, 5.549], [1.184, 4.244, 7.622], [7.456, 6.671, 11.722], [6.141, 1.04, 10.779], [1.676, 6.2, 9.261], [2.397, 1.918, 9.46], [7.468, 2.87, 13.317], [4.68, 3.988, 9.253], [5.525, 5.197, 9.855], [3.598, 0.368, 7.834], [8.024, 10.09, 8.578], [1.888, 6.712, 10.798], [4.915, 9.459, 11.63], [4.524, 2.376, 6.144], [1.084, 0.961, 5.912], [5.212, 10.276, 5.828], [9.383, 9.387, 6.024], [8.612, 9.284, 11.535], [9.644, 3.951, 12.289], [3.249, 1.54, 12.103], [1.238, 4.073, 6.01], [2.177, 0.593, 8.622], [4.113, 4.438, 7.801], [11.055, 4.029, 16.5], [6.049, 7.687, 5.813], [3.379, 7.25, 11.161], [2.629, 0.649, 5.432], [8.117, 9.352, 9.993], [6.018, 0.093, 12.063], [6.734, 9.429, 7.814], [9.28, 9.691, 7.629], [1.032, 0.646, 7.5], [7.704, 3.133, 10.621], [10.288, 4.524, 9.882], [0.847, 7.914, 10.999], [10.432, 10.447, 5.331], [4.257, 4.004, 6.244], [5.584, 0.86, 13.404], [7.49, 5.231, 12.455], [1.028, 9.496, 11.098], [10.048, 10.028, 11.518], [0.467, 5.274, 8.642], [5.117, 1.269, 14.872], [8.593, 7.759, 12.128], [2.0, 9.852, 12.322], [6.55, 6.152, 6.127], [6.484, 9.267, 24.914], [8.95, 7.848, 23.572], [3.935, 9.391, 25.028], [5.339, 9.387, 20.332], [4.76, 2.68, 18.598], [1.301, 0.646, 23.111], [2.445, 6.003, 19.135], [0.958, 9.418, 25.07], [10.786, 0.844, 24.718], [5.877, 6.422, 20.796], [1.062, 7.576, 22.91], [11.283, 5.496, 20.303], [10.553, 4.182, 24.585], [5.935, 8.403, 17.499], [6.94, 3.964, 19.666], [9.223, 5.807, 21.838], [4.863, 2.447, 21.261], [1.103, 4.337, 22.9], [4.046, 6.048, 24.955], [8.974, 3.996, 23.401], [4.345, 7.735, 21.036], [1.55, 2.507, 24.864], [9.419, 5.874, 25.045], [7.706, 9.452, 23.344], [10.394, 9.447, 20.791], [9.684, 3.884, 19.216], [6.392, 4.504, 22.867], [1.804, 8.211, 16.164], [6.514, 0.792, 23.109], [5.539, 4.469, 20.953], [5.189, 7.73, 24.466], [2.879, 2.503, 23.338], [10.419, 7.33, 20.848], [3.702, 7.757, 23.052], [2.591, 9.454, 23.421], [8.699, 1.557, 18.104], [5.241, 0.544, 24.718], [5.79, 0.639, 21.153], [3.982, 7.343, 19.052], [10.611, 7.523, 24.622], [1.359, 5.934, 24.926], [6.233, 7.993, 22.767], [3.78, 4.295, 23.111], [2.257, 2.677, 21.333], [6.767, 1.234, 25.726], [6.658, 2.368, 18.099], [2.769, 9.296, 21.378], [9.637, 2.454, 25.426], [7.915, 5.822, 23.528], [10.217, 4.068, 21.334], [9.025, 0.364, 23.997], [3.279, 0.78, 19.739], [5.309, 4.431, 24.62], [8.254, 5.211, 18.627], [1.383, 7.828, 19.515], [7.749, 9.864, 21.329], [2.926, 6.332, 21.31], [4.465, 2.508, 24.789], [10.434, 1.24, 16.384], [8.83, 6.973, 19.662], [3.769, 4.497, 19.992], [6.538, 6.26, 24.902], [3.719, 0.639, 23.197], [2.673, 5.958, 23.357], [9.095, 0.579, 20.19], [9.561, 2.16, 21.308], [6.997, 3.787, 25.406], [8.536, 9.664, 18.597], [10.591, 2.578, 17.886], [11.305, 6.965, 14.935], [1.711, 9.81, 19.741], [7.826, 2.301, 24.487], [7.208, 4.139, 14.981], [10.922, 0.807, 19.064], [5.532, 0.431, 17.95], [0.89, 1.482, 13.786], [7.497, 10.041, 12.411], [2.845, 9.633, 17.775], [4.91, 10.244, 15.558], [5.059, 6.501, 17.089], [9.37, -0.131, 17.03], [3.268, 2.596, 19.763], [3.873, 5.286, 17.507], [1.518, 6.46, 17.291], [10.478, 5.662, 15.969], [3.893, 7.818, 16.286], [1.942, 3.08, 18.632], [2.339, 0.657, 13.635], [3.551, 1.698, 14.734], [7.105, 8.253, 19.475], [8.227, 10.066, 15.803], [7.063, 1.361, 19.918], [9.236, 5.101, 14.833], [6.511, 6.244, 18.24], [10.674, 9.079, 16.949], [5.796, 5.814, 15.639], [2.223, 9.771, 14.892], [6.019, 2.214, 15.83], [9.298, 6.254, 17.167], [7.677, 3.888, 17.147], [4.618, 9.638, 17.22]]}, "run_times": ["melt and quench of 2 cells with the learned potential PET-MAD, 64 runs (173 atoms): 2,105 to 6,368 s each on 4 vCPUs (AMD EPYC, Intel Xeon).", "r²SCAN relaxation, 128 runs (173 atoms): 142 to 796 s each on 16 vCPUs (AMD EPYC, Intel Xeon).", "HSE06 single point, 4 runs (173 atoms): 520 to 941 s each on 16 vCPUs (AMD EPYC, Intel Xeon)."]}